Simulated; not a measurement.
{"formula": "Cs2HgMnCl6", "space_group": "Fm-3m", "property": "magnetic ordering temperature, exchange couplings and magnons", "method": {"name": "r²SCAN+U+rVV10 (U = 1.7 eV on Mn) fit to collinear orders' energies, with a classical Monte Carlo", "program": "The DFT code and UppASD 6.0.2", "known_error": "On oxides and fluorides with a U it was mostly too low, and came within a quarter of the measured ordering temperature for 7 of 9 in our first test but only 1 of 11 in a second, where it gave 0.1 to 2 times the measured one, and it was far too high for a ferromagnetic iodide."}, "notes": ["The couplings are from the energies of collinear orders, with the relaxed crystal held. 8 runs were made, in cells of up to 40 atoms. The k-meshes have 12 to 32 points.", "The Curie–Weiss temperature is much rougher than an ordering temperature, and can have the wrong sign where couplings compete.", "A coupling's neighbours are the number of such pairs that an atom of its first site has, on average.", "With the same couplings, quantum spins S would have mean-field and Curie–Weiss temperatures (S + 1)/S times as large as these classical ones.", "With a U the couplings and magnons may still be too strong. Classical spins order too low, which can hide that in the temperature.", "The values leave out spin–orbit coupling.", "The remaining notes are on the crystal's structure and ground state.", "In our tests on five chlorides and bromides, the gap in r²SCAN with a U was up to 1.5 eV too narrow.", "r²SCAN+U+rVV10 can choose the wrong magnetic order, or give one to a crystal that really has none."], "caution": "Some of these results are doubtful; see the notes after them.", "values": {"neel_temperature_K": null, "mean_field_temperature_K": 44, "curie_weiss_temperature_K": -132, "model_keeps_the_order": true, "magnon_bandwidth_meV": 9.1, "fastest_magnon_speed_km_per_s": 7.1, "mean_spins_with_what_they_induce_μB": {"Mn": 5.0}, "chief_couplings": [{"pair": "Mn–Mn", "distance_Å": 7.32, "neighbours": 12, "spins": "67% opposed", "J_meV": -2.84}]}, "structure": {"cell": {"a": 10.358}, "sites": [["Cs", "8c", 0.25, 0.25, 0.25], ["Hg", "4a", 0, 0, 0], ["Mn", "4b", 0.5, 0.5, 0.5], ["Cl", "24e", 0.257, 0, 0]], "relaxed_in": "r²SCAN+U+rVV10 (U = 1.7 eV on Mn)", "starting_structure": "a calculated one from the Alexandria database"}, "ground_state": {"method": "r²SCAN+U+rVV10", "program": "dft", "energy_above_hull_meV_per_atom": 7, "magnetic_order": "antiferromagnetic"}, "notes_on_the_results": {"notes": ["They are fitted to E = −Σ J e·e over pairs of unit vectors, so a positive J favours parallel spins. There is 1 coupling, out to 7.3 Å, which takes in those of longer bonds. The fit misses the energies by 0.51 meV per spin, where those energies span 23 meV per spin. So large a misfit could hide weak couplings that matter, so the results are rough.", "All of one atom's couplings add up to: Mn +11.4 meV. In such a sum each counts as positive where it favours this order. In the model, parallel spins lie 23 meV per spin above this order, with the structure held.", "In the model this order is stable against every small turn, so no spiral, canting or other order lies lower.", "In a classical Monte Carlo (UppASD) it orders at 15 K, against 44 K in mean field. In two directions or three the order has next to no stiffness against a slow twist, since its couplings are weak there, or cancel. The Monte Carlo's figure then rests on what little holds the order together, and on the shape of the sample that was simulated, so it isn't given as a value. Whether and where the real crystal orders would also depend on quantum fluctuations and on the anisotropy, which is left out.", "The magnons are from linear spin-wave theory without anisotropy. The long waves' speed in the slowest direction couldn't be settled.", "The remaining notes are on the crystal's structure and ground state.", "The crystal's relaxation began in space group I4/mmm with 10 atoms in the primitive cell, and ended within 0.03 Å of the higher symmetry of space group Fm-3m."]}, "run_times": {"this_property": ["r²SCAN+U+rVV10 single point, 8 runs (spin-polarised): from 12 s (20 atoms, 32 k-points) to 31 s (40 atoms, 16 k-points) on 16 vCPUs (Intel Xeon), summing to 2.6 min.", "UppASD, classical Heisenberg Monte Carlo temperature scan with the model's ground state and spin waves (2 spins and 12 couplings per cell, supercells of some thousands of spins): 19 s on 16 vCPUs (AMD EPYC).", "Together these used 46 vCPU-minutes."]}}